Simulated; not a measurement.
{"formula": "LaGaO3", "space_group": "Pnma", "property": "the electronic and static permittivities, Born charges and optical vibrations at Γ", "method": {"name": "the dielectric response, starting from the crystal as relaxed in PBEsol", "program": "our DFT code", "run_in": "PBEsol", "as_run": ["Our DFT code calculated the response to a field and the vibrations at Γ by perturbation theory in PBEsol, for the relaxed crystal."], "by_quantity": ["birefringence: PBEsol, of the electrons alone, at long wavelengths; in size", "refractive index: PBEsol, of the electrons alone, at long wavelengths"], "in_general": "Perturbation theory gives the electronic permittivity and, except in most magnets, the Born charges. Where it can't take the ground state's functional, another stands in. Harmonic vibrations give the ions' part. Against measurements, r²SCAN's electronic permittivity was typically 5% off (HSE06's 2%), at worst 31% high or 66% low, and the top frequency 3%. Across 120 crystals, r²SCAN's static permittivity was typically 4% off below 20, and 21% above. Our DFT code gives the electrons' response and force constants. A repeat uses VASP. Our own scripts take slopes where runs give only forces or Berry phases, impose symmetry and sum rules, find the modes, and apply Gonze and Lee's formulas."}, "notes": ["Our DFT code calculated the response to a field and the vibrations at Γ by perturbation theory in PBEsol, for the relaxed crystal."], "structure": {"cell": {"a": 5.497, "b": 7.766, "c": 5.501}, "sites": [["La", "4c", 0.0278, 0.25, 0.4933], ["Ga", "4a", 0, 0, 0], ["O", "4c", -0.0118, 0.25, 0.9266], ["O", "8d", 0.2204, 0.5396, 0.7212]], "relaxed_in": "PBEsol", "starting_structure": "a measured one from the Crystallography Open Database"}, "values": {"electronic_permittivity": 5.08, "static_permittivity": 27.1, "refractive_index": 2.254, "birefringence": 0.034, "lowest_optical_vibration_at_Γ_in_cm⁻¹": 75, "highest_vibration_at_Γ_without_the_longitudinal_shift_in_cm⁻¹": 682, "highest_vibration_at_Γ_with_the_longitudinal_shift_in_cm⁻¹": 682}, "notes_on_the_results": {"notes": ["Electronic permittivity ε∞, with the ions held: 5.04 along a, 5.02 along b and 5.17 along c, with a mean of 5.08. Well below the gap and above the vibrations, the mean gives a refractive index of 2.254, and the birefringence is 0.034.", "Born charges in e, as means over directions: La +4.31, Ga +3.35, O1 −2.56 (principal values −2.74, −2.72 and −2.21), O2 −2.55 (principal values −2.79, −2.50 and −2.36).", "Static permittivity, with the ions free and the cell held: 30.0 along a, 25.9 along b and 25.5 along c, with a mean of 27.1. Of the 22.0 that the ions add to the mean, 3.54 comes from the vibration at 153 cm⁻¹ (kinetic energy 45% La, 30% Ga and 25% O), 2.57 from that at 254 cm⁻¹ (52% O and 48% Ga) and 2.38 from that at 257 cm⁻¹ (64% O and 36% Ga). The lowest vibration that adds 0.1 or more is at 119 cm⁻¹ (76% La and 19% Ga), and adds 0.63. The polar vibrations' mean frequency, weighted by what each adds and taken over inverse squares, is 198 cm⁻¹.", "Optical vibrations at Γ, without the longitudinal shift, run from 75 to 682 cm⁻¹, and number 57. The lowest one's kinetic energy is 82% La and 18% O, and the highest one's 100% O. With the field that a long polar wave brings, the polar vibrations reach 637 cm⁻¹ at most, so the highest frequency is still the 682 of one that isn't polar."]}, "run_times": {"this_calculation": ["Our DFT code, PBEsol DFPT Γ-point phonons, permittivity and Born charges with their ground state (20 atoms, 36 k-points, 144-point k-mesh for the field's response in a reduced basis): 2.5 min on 16 vCPUs (Intel Xeon)."]}}